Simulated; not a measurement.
{"formula": "Sr4InGa", "space_group": "P-1", "property": "relaxed structure and formation energy", "method": {"name": "r²SCAN", "program": "dft", "known_error": "On alloys and other crystals with few anions or none in our tests, it missed measured formation enthalpies by 0.05 eV per atom and volumes by 1.5% on average. Its competing phases and elements may have used any of our builds. Put on one zero, their energies agreed within 0.13 meV per atom in nine of ten, but about one magnetic run in fifty ended in another state."}, "notes": ["A learned potential took the relaxation's first steps, and DFT finished it. No distortion of lower symmetry was looked for, except any that an order of spins or orbitals brings, so the crystal may be unstable against one.", "The hull is built from a list of measured and predicted phases of these elements, in the same method. Most of those were relaxed by a learned potential and then loosely by DFT, which in a few left the potential's cell as it was.", "The states at the Fermi level are averaged over about 0.1 eV.", "A label such as Sr1 counts that element's sites, in the structure's order.", "The formation energy is relative to fcc Sr (ferromagnetic in r²SCAN, unlike the real metal; the moments lower that metal by about 8 meV per Sr atom), tetragonal In and α-Ga.", "Our list of phases has no other structure of this formula, so none was compared."], "caution": "Some of these results are doubtful; see the notes after them.", "values": {"formation_energy_eV_per_atom": -0.354, "energy_above_hull_meV_per_atom": 47, "cohesive_energy_eV_per_atom": 2.42, "band_gap_eV": 0.0, "states_at_fermi_level_per_eV_per_atom": 0.44, "unenhanced_sommerfeld_coefficient_mJ_per_K2_per_mol_of_atoms": 1.03, "density_g_per_cm3": 3.68, "volume_Å3_per_atom": 40.25, "magnetic_order": "ferrimagnetic", "kind_of_order_is_decided_in_this_method": true, "net_moment_μB_per_formula_unit": 0.01, "dimensions_of_bonding": 3, "is_polar": false, "nearest_neighbours_Å": {"Ga–Ga": 2.56, "Sr–Ga": 3.33, "Sr–In": 3.45}, "neighbours": {"Sr1": "2 Ga at 3.33 and 3.39 Å, 2 In at 3.51 and 3.84 Å and 7 Sr at 3.94 to 4.34 Å", "Sr2": "2 Ga at 3.34 and 3.40 Å, 2 In at 3.52 and 3.58 Å and 7 Sr at 4.06 to 4.28 Å", "Sr3": "2 In at 3.45 and 3.52 Å, 2 Ga at 3.47 and 3.51 Å and 8 Sr at 3.68 to 4.28 Å", "Sr4": "2 Ga at 3.39 and 3.47 Å, 2 In at 3.49 and 3.56 Å and 8 Sr at 3.68 to 4.34 Å", "In": "8 Sr at 3.45 to 3.84 Å", "Ga": "1 Ga at 2.56 Å and 8 Sr at 3.33 to 3.51 Å"}, "lowest_mixture_of_other_formulas": [{"formula": "Sr28In11", "space_group": "Imm2", "share_of_atoms": 0.591, "formation_energy_eV_per_atom": -0.388, "structure_is_from": "the Materials Project"}, {"formula": "Sr8Ga7", "space_group": "P2_13", "share_of_atoms": 0.357, "formation_energy_eV_per_atom": -0.481, "structure_is_from": "the Materials Project"}, {"formula": "Sr", "share_of_atoms": 0.052}], "energy_above_that_mixture_meV_per_atom": 47}, "structure": {"cell": {"a": 6.999, "b": 8.758, "c": 9.35, "alpha": 113.95, "beta": 102.38, "gamma": 101.97}, "sites": [["Sr", "2i", 0.0354, 0.3537, 0.2533], ["Sr", "2i", 0.1972, 0.8659, 0.3196], ["Sr", "2i", 0.3869, 0.3946, 0.6725], ["Sr", "2i", 0.4032, 0.1735, 0.9496], ["In", "2i", 0.4024, 0.7773, 0.6438], ["Ga", "2i", 0.1784, 0.49, 0.9954]], "relaxed_in": "r²SCAN", "before_relaxation": {"source": "a calculated one from the Alexandria database", "space_group": "C2/c", "cell": {"a": 10.436, "b": 15.313, "c": 7.287, "beta": 121.6}, "sites": [["Sr", "8f", 0.1192, 0.1736, 0.0822], ["Sr", "8f", 0.2044, 0.4408, 0.2785], ["In", "4e", 0, 0.637, 0.25], ["Ga", "4e", 0, 0.0054, 0.25]]}}, "notes_on_the_results": {"notes": ["The crystal's relaxation began in space group C2/c with 12 atoms in the primitive cell, and didn't keep that symmetry.", "DFT often gives a metal weak moments that the real one lacks, so this one's may not be real."]}, "run_times": {"relaxation_and_ground_state": ["The learned potential PET-MAD, first guess at the structure, which DFT may not use (12 atoms): 15 s on 4 vCPUs (AMD EPYC).", "r²SCAN single point, 2 runs (12 atoms): 16 s (75 k-points, light settings) and 30 s (24 k-points, spin-polarised) on 4 vCPUs (AMD EPYC).", "r²SCAN single point, 26 runs (spin-polarised): from 12 s (12 atoms, 75 k-points, light settings) to 91 s (24 atoms, 48 k-points, light settings) on 16 vCPUs (AMD EPYC), summing to 17 min.", "r²SCAN relaxation, 5 runs (spin-polarised): from 41 s (12 atoms, 96 k-points, 5 steps) to 31 min (24 atoms, 120 k-points, 22 steps) on 16 vCPUs (AMD EPYC), summing to 47 min.", "r²SCAN single point with band energies (12 atoms, 210 k-points, bands at 294 k-points, spin-polarised): 2.0 min on 16 vCPUs (AMD EPYC).", "Together these used 18 vCPU-hours."]}}